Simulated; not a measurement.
{"formula": "C11H11N3O2S", "space_group": "P-1", "property": "band gap", "method": {"name": "HSE06, without phonons or spin–orbit coupling, but for the values that name the coupling", "program": "dft", "known_error": "In our tests on crystals of molecules or rare-gas atoms, HSE06's gap was 2 to 4.6 eV narrower than our G₀W₀'s and 3.8 narrower than one measured band gap, though 0.3 above one edge of absorption."}, "notes": ["Coordinates of k are in the reciprocal axes of the conventional cell."], "structure": {"cell": {"a": 5.868, "b": 7.742, "c": 11.929, "alpha": 83.46, "beta": 89.91, "gamma": 90.66}, "sites": [["C", "2i", 0.0696, 0.2665, 0.3819], ["C", "2i", 0.0941, 0.419, 0.3102], ["C", "2i", 0.119, 0.7441, 0.5471], ["C", "2i", 0.221, 0.4701, 0.6177], ["C", "2i", 0.2679, 0.1595, 0.9101], ["C", "2i", 0.2961, 0.7185, 0.0491], ["C", "2i", 0.3286, 0.1952, 0.0178], ["C", "2i", 0.3511, 0.7579, 0.1562], ["C", "2i", 0.3864, 0.7026, 0.8452], ["C", "2i", 0.4287, 0.1835, 0.8241], ["C", "2i", 0.4539, 0.7423, 0.9605], ["H", "2i", 0.1875, 0.1603, 0.3812], ["H", "2i", 0.099, 0.1122, 0.8923], ["H", "2i", 0.1261, 0.6701, 0.0333], ["H", "2i", 0.1566, 0.8587, 0.4888], ["H", "2i", 0.2346, 0.4378, 0.2504], ["H", "2i", 0.2163, 0.7514, 0.8236], ["H", "2i", 0.2243, 0.7443, 0.2231], ["H", "2i", 0.2061, 0.1723, 0.0864], ["H", "2i", 0.3808, 0.5618, 0.8417], ["H", "2i", 0.5061, 0.3552, 0.5537], ["H", "2i", 0.5036, 0.7618, 0.7806], ["O", "2i", 0.1293, 0.0741, 0.687], ["O", "2i", 0.4597, 0.9489, 0.3596], ["N", "2i", 0.0502, 0.4488, 0.6916], ["N", "2i", 0.2644, 0.6133, 0.5457], ["N", "2i", 0.3716, 0.3365, 0.612], ["S", "2i", 0.3571, 0.1434, 0.6863]], "relaxed_in": "r²SCAN+rVV10", "starting_structure": "a measured one from the Crystallography Open Database"}, "values": {"band_gap_eV": 4.24, "gap_type": "indirect", "valence_top_at": "zone-boundary point k = (0, 0.5, 0)", "conduction_bottom_at": "zone-boundary point k = (0.5, −0.5, 0)", "least_direct_gap_eV": 4.35, "least_direct_gap_at": "zone-boundary point k = (−0.5, 0.5, 0.5)", "band_gap_with_spin_orbit_eV": 4.24}, "ground_state": {"method": "r²SCAN+rVV10", "program": "dft", "energy_above_hull_meV_per_atom": 236, "band_gap_eV": 3.37, "magnetic_order": "none"}, "notes_on_the_results": {"notes": ["Spin–orbit coupling doesn't change the gap in r²SCAN on this structure, and so is taken not to change HSE06's.", "The remaining notes are on the crystal's structure and ground state.", "Its volume ends 7% smaller than in the measured structure from which it began. The calculation leaves out thermal and zero-point expansion."]}, "run_times": {"this_property": ["HSE06 single point with band energies (56 atoms, 12 k-points, bands at 6 k-points): 16 s on 16 vCPUs (AMD EPYC).", "r²SCAN single point, 2 runs (56 atoms): 8 s (18 k-points) and 12 s (80 k-points) on 16 vCPUs.", "r²SCAN single point with band energies, 2 runs (56 atoms, 18 k-points): 13 s (bands at 74 k-points) and 55 s (bands at 104 k-points) on 16 vCPUs.", "r²SCAN+SOC single point with band energies (56 atoms, 18 k-points, with a search for the band edges over many further k-points): 33 s on 16 vCPUs (Intel Xeon).", "Together these used 37 vCPU-minutes.", "Of these, the runs added for a study of the band edges with spin–orbit coupling (methods run: r²SCAN, r²SCAN+SOC) used 32 vCPU-minutes.", "A calculation may also rest on runs that weren't added for it."]}}